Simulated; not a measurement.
{"defect": "a vacancy of S", "passivant": "N", "place": "1.5 Å into the monolayer MoS₂ from interface 1, monolayer MoS₂ under amorphous HfO₂", "stack": "amorphous HfO₂ on monolayer MoS₂", "series": ["the passivants of one S vacancy (at S7, a vacancy of S) in a stack of amorphous HfO₂ on monolayer MoS₂, by the passivant", "N, at the vacancy that S7 leaves in a stack of amorphous HfO₂ on monolayer MoS₂, and in stacks of the same bonding, by the sheet's metal"], "model": "The clean cell has 198 atoms and is 12.7 × 11.0 Å in the plane. It repeats 6 Å of monolayer MoS₂ and 13 Å of amorphous HfO₂, with no vacuum. The periodic stack alternates unstrained monolayer MoS₂ with amorphous HfO₂, whose outermost O atoms are 11 Å apart, across van der Waals gaps. One S atom has a weak bond of 2.9 Å to an exposed Hf. The oxide's faces have 2.9 hydroxyl groups per nm². The oxide was melted and quenched alone, between flat walls, on the learned potential NEP89, and then annealed on the learned potential PET-MAD, while a restraint kept the film from polarising along the normal. This one was chosen from 8 that r²SCAN+rVV10 relaxed, by their energies, gaps, built-in fields and odd coordinations. r²SCAN+rVV10 aged it by keeping whichever of 252 local disturbances lowered it without ordering the glass further, and relaxed its atoms and its period. It is one model of many possible local structures.", "method": "Plane-wave PAW DFT in our DFT code, with waves that fade out about a cutoff of 510 eV and end at 561, the one k-point (¼, ¼, ¼) and 0.01 eV of Gaussian smearing. The meta-GGA r²SCAN and the screened hybrid HSE06 each relaxed all the atoms, at a fixed lattice. In this stack r²SCAN has rVV10 and HSE06 has D3(BJ), and the others have no dispersion. In the model that corrects for periodic images, the sheet has its bulk crystal's permittivities over one layer's spacing, and a further 0.6 Å of vacuum, with smoothed edges, parts it from the insulator on each side. That width was fitted to the far atoms' potentials in 58 charged states of such stacks with glasses, and in five with h-BN. The learned potential PET-MAD, which knows no charge, relaxed 48 starts of the bare defect and 42 with the passivant, and proposed their forms. Rough neutral single points, and then the relaxed states' orbitals, suggested which charges could be stable with the Fermi level between about -0.3 and 2.4 eV on HSE06's scale below. No charge past ±4 was tried, nor past ±2 in a cell that differs from the clean one only by an O atom or an added H. r²SCAN relaxed the likeliest forms, and any that were built by rule, with the charge +4, +3, +2, +1, 0, −1, −2, −3 or −4 when bare and +3, +2, +1, 0, −1, −2 or −3 with the passivant. In each charge that the bare defect or the passivated one held, it also relaxed any new form among the lowest two that another learned potential found from those forms and 32 or more distortions. For the bare and the passivated defect that search had two rounds, whose starts and forms are counted together, repeats included. The second had more and other distortions, and handed up to twice as many forms to r²SCAN. HSE06 relaxed the lowest of them, and further starts. Each charge's lowest state was then solved again with a free spin and a search for lower electronic states. A charge counts only if it stays at the defect, and its periodic images are removed by this study's own solution of Komsa and Pasquarello's model for layered dielectrics. The single points are only of the charges that HSE06 holds. So small a cell can't show a shallow level. A layer's band edges are calculated apart, in the same functional on a k-mesh, and lined up by the potential at its inner atoms. They are the bulk material's, and lack a thin layer's confinement, though a monolayer's are those of the lone sheet. A crystal's have r²SCAN's shift from spin–orbit coupling, which nothing else has, and a glass's lie in the tails of its bands. No energy has vibrations or temperature.", "known_errors": "Against 10 measured activation energies of H₂'s reaction with dangling bonds and of the H's loss, with zero-point terms, HSE06 was 0.35 eV off on average (16% of their size). That missed our marks, but beat predicting no change between like cases. The others' mean misses were: HISS 0.36 eV (17%), r²SCAN 0.39 eV (18%). At the Si and Ge of a channel, its barriers counted from H₂ in the gas were on average 0.33 eV too low (21%), and its energies to free an H atom 0.48 eV too high (18%). Some of the measured barriers count from H₂ dissolved in the oxide, which could move that first error by 0.1 eV (6%) either way. Those are all in Si, SiGe, SiC or SiO₂, and no other material's, passivant's or step's energy was checked. r²SCAN's anharmonic X–H stretches were on average 2.6% from 12 measured ones, some of them on free surfaces. That failed our check, as it did no better between like cases than predicting no change. Against 10 measured levels of dangling bonds at Si and SiC under SiO₂, HSE06 was 0.58 eV off on average (28% of the gap). That failed our check, as it did no better between like cases than predicting no change. On Si its +1/0 levels were on average 0.31 eV too low (28%), and its 0/−1 levels 0.13 eV too high (12%). On SiC those of a C adatom over a second-layer C, which may not be the measured centre, were 2.01 eV too high (62%). Against 46 measured levels of main-group defects in bulk crystals, placed in the middle of such stacks' channels, HSE06 gave a value for 43, and was 0.13 eV off on average (7% of the gap). That missed our marks, but beat predicting no change between like cases. Against 24 measured levels of transition metals placed likewise, HSE06 was 0.18 eV off on average (13% of the gap). That passed our check. Against 9 measured levels in insulators, which are less surely assigned, HSE06 gave a value for 7, and was 0.54 eV off on average (8% of the insulator's calculated gap), mostly too low. That missed our marks, but beat predicting no change between like cases. Against 36 measured valence offsets at insulators, HSE06 was 0.73 eV off on average (36% of their size), mostly too low. That missed our marks, but beat predicting no change between like cases. HSE06's isotropic hyperfine couplings were a median of 22% from 9 measured ones. That missed our marks, but beat predicting no change between like cases. A 4×4 k-mesh moved r²SCAN's formation energies of seven defects by up to 0.03 eV (about 1%) in a stack on Si that is 12 Å wide, and a Si vacancy's by 0.18 eV (about 5%) in one of 11 Å. The search for forms had one round unless the method says two, and it can miss a lower one, above all in a glass. After one round, a harder search put some charge over 0.1 eV lower in r²SCAN in 18 of 70 random defects, by 0.55 eV on average (19% of those formation energies) and up to 1.3. After two, a third round did so in 8 of 50 others, by 0.47 eV on average (23% of those formation energies) and up to 1.0. A state with fewer than two unpaired electrons had our DFT code's light search for lower electronic states, and its standard one lowered none of 180 such states. In 139 defects, VASP's r²SCAN levels on the same structures differed by 0.02 eV on average (0.8% of the first layer's HSE06 gap). In 73 cases drawn at random, a wider search from another seed found a passivated form over 0.1 eV lower in r²SCAN for 21, by up to 3.44 eV (74% of its binding energy). In 69 cases, VASP's r²SCAN binding energy on the same structures differed by 0.03 eV on average (0.5%).", "notes": ["Bare: In r²SCAN charge −1 lies 0.12 eV lower, by its relaxation alone, once the defect has moved to a site nearby, which isn't counted here.", "Bare: HSE06's charge −1 has opposed spins, and is a broken-symmetry state."], "conventions": "Edges, levels and orbitals count from each functional's own valence edge of monolayer MoS₂, where that layer comes nearest to the bare defect. A built-in field makes that edge vary with depth, which moves any energy that changes the charge. A binding energy is what it takes to remove the passivant, and a reaction energy is negative where passivation gives energy off. An energy at an edge or at mid-gap has the Fermi level there in monolayer MoS₂, and each defect in its lowest held charge. Atoms keep their numbers in the clean stack, added ones follow those, and z runs across the layers. Each near atom is at its periodic image nearest the defect, so a bond may cross the cell's edge. An IAO charge is an atom's charge in our DFT code's intrinsic atomic orbitals.", "band_edges_eV": {"HSE06": {"monolayer MoS₂": {"valence": 0.0, "conduction": 2.12}, "amorphous HfO₂": {"valence": -0.82, "conduction": 4.74}}, "HISS": {"monolayer MoS₂": {"valence": 0.0, "conduction": 2.14}, "amorphous HfO₂": {"valence": -1.25, "conduction": 5.1}}, "TASK": {"monolayer MoS₂": {"valence": 0.0, "conduction": 1.76}, "amorphous HfO₂": {"valence": -0.36, "conduction": 4.96}}, "r²SCAN": {"monolayer MoS₂": {"valence": 0.0, "conduction": 1.73}, "amorphous HfO₂": {"valence": -0.41, "conduction": 4.0}}}, "binding_energy_eV": {"against a free N atom": {"with both in charge +1": {"HSE06": 6.01, "HISS": 5.36}, "with both in charge 0": {"HSE06": 5.91, "HISS": 5.41, "r²SCAN": 5.91}, "with both in charge −1": {"HSE06": 6.44, "HISS": 5.69, "r²SCAN": 6.53}, "at the valence edge": {"HSE06": 6.01, "HISS": 5.36, "r²SCAN": 6.12}, "at mid-gap": {"HSE06": 6.06, "HISS": 5.58, "r²SCAN": 6.1}, "at the conduction edge": {"HSE06": 6.31, "HISS": 5.45, "r²SCAN": 6.53}}}, "reaction_energy_at_mid-gap_eV": {"exchanging atoms with N₂ molecules": {"HSE06": -1.16, "HISS": -0.89, "r²SCAN": -1.3}, "from NH₃, giving off 3/2 H₂": {"HSE06": -0.04, "HISS": 0.34, "r²SCAN": -0.3}}, "effect on the gap of monolayer MoS₂": {"bare, it has a deep level in the gap; with the passivant, it has a deep level in the gap": ["HSE06", "HISS", "TASK", "r²SCAN"]}, "lowest_held_charges_as_the_Fermi_level_rises_through_that_gap": {"bare": {"HSE06": ["+1", "0", "−1", "−2"], "HISS": ["+1", "0", "−1", "−2"], "TASK": ["+1", "0", "−1"], "r²SCAN": ["0", "−1"]}, "passivated": {"HSE06": ["+1", "0", "−1"], "HISS": ["+1", "0", "−1"], "TASK": ["+1", "0", "−1"], "r²SCAN": ["+1", "0", "−1"]}}, "charge_transition_levels_eV": {"bare": {"+1/0": {"HSE06": 0.19, "HISS": 0.22, "TASK": 0.19}, "0/−1": {"HSE06": 1.43, "HISS": 1.18, "TASK": 1.46, "r²SCAN": 1.3}, "−1/−2": {"HSE06": 1.99, "HISS": 1.91, "TASK": 2.01, "r²SCAN": 1.82}}, "passivated": {"+1/0": {"HSE06": 0.3, "HISS": 0.16, "TASK": 0.3, "r²SCAN": 0.21}, "0/−1": {"HSE06": 0.9, "HISS": 0.91, "TASK": 0.78, "r²SCAN": 0.68}}}, "agreement_of_the_functionals": {"spread_of_the_binding_energy_at_mid-gap": "0.52 eV, or 9% of HSE06's binding energy", "all_give_the_reaction_with_the_elements_one_sign": true}, "bare_at_mid-gap_in_HSE06": [{"charge": "0", "net_spin_moment_mu_B": 0, "atoms": [{"atom": "Mo20", "bonds_angstrom": {"S8": 2.354, "S11": 2.37, "S22": 2.374, "S21": 2.376, "S10": 2.379}, "iao_charge": 0.38, "iao_charge_in_the_clean_stack": 0.41}, {"atom": "Mo6", "bonds_angstrom": {"S8": 2.355, "S3": 2.372, "S2": 2.374, "S28": 2.376, "S27": 2.381}, "iao_charge": 0.38, "iao_charge_in_the_clean_stack": 0.41}, {"atom": "Mo17", "bonds_angstrom": {"S8": 2.357, "S40": 2.366, "S18": 2.378, "S19": 2.38, "S39": 2.389}, "iao_charge": 0.37, "iao_charge_in_the_clean_stack": 0.41}], "distances_across_the_defect_angstrom": {"Mo20–Mo17": 3.08, "Mo6–Mo17": 3.08, "Mo20–Mo6": 3.09}, "largest_move_of_a_host_atom_angstrom": {"within 5 Å": 0.12, "beyond": 0.08}, "localised_orbitals": [{"eV": -0.14, "spin": "both", "filling": 1.0, "share_on_the_near_atoms": 0.52, "largest_shares": {"Mo17": 0.11, "Mo6": 0.11, "Mo20": 0.1, "S8": 0.05}}, {"eV": 1.78, "spin": "both", "filling": 0.0, "share_on_the_near_atoms": 0.73, "largest_shares": {"Mo17": 0.24, "Mo20": 0.17, "Mo6": 0.17}}, {"eV": 1.82, "spin": "both", "filling": 0.0, "share_on_the_near_atoms": 0.75, "largest_shares": {"Mo6": 0.22, "Mo20": 0.21, "Mo17": 0.14}}], "included_correction_for_periodic_images_eV": 0.0}], "passivated_in_HSE06": [{"charge": "+1", "net_spin_moment_mu_B": 0, "atoms": [{"atom": "N199", "bonds_angstrom": {"Mo6": 1.963, "Mo20": 1.967, "Mo17": 1.976}, "bond_angles_degrees": [99.7, 100.1, 100.5], "iao_charge": -0.57}], "new_bonds_angstrom": {"Mo6–N199": 1.96, "Mo17–N199": 1.98, "Mo20–N199": 1.97}, "largest_move_of_a_host_atom_angstrom": {"within 5 Å": 0.22, "beyond": 0.18}, "localised_orbitals": [{"eV": 0.39, "spin": "both", "filling": 0.0, "share_on_the_near_atoms": 0.56, "largest_shares": {"N199": 0.14, "Mo6": 0.06, "Mo20": 0.06, "Mo17": 0.05}}], "included_correction_for_periodic_images_eV": 0.04}, {"charge": "0", "net_spin_moment_mu_B": 1, "atoms": [{"atom": "N199", "bonds_angstrom": {"Mo6": 1.992, "Mo20": 1.994, "Mo17": 1.997}, "bond_angles_degrees": [98.3, 98.6, 98.8], "iao_charge": -0.6}], "new_bonds_angstrom": {"Mo6–N199": 1.99, "Mo17–N199": 2.0, "Mo20–N199": 1.99}, "largest_move_of_a_host_atom_angstrom": {"within 5 Å": 0.2, "beyond": 0.09}, "hirshfeld_spins": {"N199": 0.33, "Mo26": 0.07, "Mo35": 0.06, "Mo1": 0.06}, "hyperfine_couplings_MHz": [{"atom": "N199", "isotope": "N-14", "isotropic": 36.9, "principal_values": [17.7, 17.9, 75.2]}, {"atom": "Mo26", "isotope": "Mo-95", "isotropic": 8.2, "principal_values": [5.0, 6.6, 12.9]}, {"atom": "Mo1", "isotope": "Mo-95", "isotropic": 8.0, "principal_values": [5.0, 6.6, 12.4]}, {"atom": "Mo35", "isotope": "Mo-95", "isotropic": 6.5, "principal_values": [3.2, 5.4, 11.0]}], "localised_orbitals": [{"eV": 1.03, "spin": "down", "filling": 0.0, "share_on_the_near_atoms": 0.6, "largest_shares": {"N199": 0.21, "Mo6": 0.05, "Mo20": 0.04, "Mo26": 0.04}}], "included_correction_for_periodic_images_eV": 0.0}, {"charge": "−1", "net_spin_moment_mu_B": 0, "atoms": [{"atom": "N199", "bonds_angstrom": {"Mo17": 1.997, "Mo6": 2.005, "Mo20": 2.006}, "bond_angles_degrees": [96.0, 96.3, 96.3], "iao_charge": -0.69}], "new_bonds_angstrom": {"Mo6–N199": 2.0, "Mo17–N199": 2.0, "Mo20–N199": 2.01}, "largest_move_of_a_host_atom_angstrom": {"within 5 Å": 0.21, "beyond": 0.18}, "localised_orbitals": [{"eV": 0.81, "spin": "both", "filling": 1.0, "share_on_the_near_atoms": 0.55, "largest_shares": {"N199": 0.17, "Mo6": 0.06, "Mo20": 0.05, "Mo17": 0.05}}], "included_correction_for_periodic_images_eV": 0.02, "near_atoms_angstrom": {"N199": [0.03, 0.03, 0.05], "Mo6": [-1.46, -0.83, -0.97], "Mo17": [1.52, -0.82, -0.97], "Mo20": [0.03, 1.76, -0.98], "S8": [0.02, 0.03, -2.65], "S27": [-1.53, -2.67, 0.6], "S2": [-3.09, 0.01, 0.6], "S39": [1.6, -2.66, 0.6], "S10": [-1.5, 2.73, 0.61], "S18": [3.13, 0.03, 0.6], "S21": [1.58, 2.74, 0.58], "Mo38": [0.03, -3.61, -0.93], "Mo9": [-3.13, 1.85, -0.91], "Mo32": [3.19, 1.86, -0.95], "O160": [-1.91, 0.68, 3.23], "S40": [1.61, -2.69, -2.46], "S11": [-1.55, 2.76, -2.45]}}], "charges_tried_and_not_held_with_the_passivant": {"r²SCAN": {"+3": "a hole lay in the stack's own filled states, wholly or in part", "+2": "the charge or a change of bonds went elsewhere in the stack", "−2": "an electron lay in the stack's own empty states, wholly or in part", "−3": "an electron lay in the stack's own empty states, wholly or in part"}}, "run_times": ["r²SCAN relaxation in our DFT code, 25 runs (197 to 198 atoms): 98 to 1,649 s each on 16 vCPUs (AMD EPYC, AMD EPYC 9755, Intel Xeon).", "search of the defect's forms with the learned potential PET-MAD, 4 runs (197 to 198 atoms): 85 to 238 s each on 16 vCPUs (AMD EPYC, Intel Xeon).", "r²SCAN single point with a search for lower states in our DFT code, 5 runs (197 to 198 atoms): 331 to 1,085 s each on 16 vCPUs (AMD EPYC).", "r²SCAN rough single points on the proposed forms in our DFT code, 2 runs (197 to 198 atoms): 79 to 140 s each on 16 vCPUs (AMD EPYC).", "relaxations with a learned potential, and not DFT, 14 runs (197 to 198 atoms): 4 to 10 s each on one shared H100.", "HSE06 relaxation in our DFT code (198 atoms): 648 s on 16 vCPUs (AMD EPYC).", "HSE06 single point with a search for lower states in our DFT code, 5 runs (197 to 198 atoms): 58 to 150 s each on one H200.", "HSE06 relaxation in our DFT code, 6 runs (197 atoms): 24 to 48 s each on one H200.", "HSE06 relaxation in our DFT code, 5 runs (197 to 198 atoms): 22 to 43 s each on one H100.", "HISS single point with a search for lower states in our DFT code, 4 runs (197 atoms): 116 to 217 s each on one H200.", "HISS single point with a search for lower states in our DFT code, 4 runs (198 atoms): 88 to 137 s each on one H100.", "TASK single point with a search for lower states in our DFT code, 5 runs (197 to 198 atoms): 391 to 1,031 s each on 16 vCPUs (AMD EPYC).", "r²SCAN relaxation in our DFT code, 16 runs (198 atoms): 15 to 37 s each on one H100.", "r²SCAN single point with a search for lower states in our DFT code, 3 runs (198 atoms): 16 to 26 s each on one H100.", "HSE06 single point with a search for lower states in our DFT code, 3 runs (198 atoms): 61 to 69 s each on one H100.", "TASK single point with a search for lower states in our DFT code, 3 runs (198 atoms): 27 to 31 s each on one H100."]}